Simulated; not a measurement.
{"formula": "ZnGeAs2", "space_group": "I-42d", "property": "the gap and the moments in a hybrid functional", "method": {"name": "a hybrid functional, starting from the crystal as relaxed in r²SCAN", "program": "dft", "settings": {"hybrid": "B3LYP"}, "run_in": "B3LYP", "as_run": ["The DFT code calculated the crystal as relaxed in r²SCAN, with no atom moved, in B3LYP, which has 20% exact exchange at every range, with parameters fitted to molecules."], "in_general": "Bands and any moments are made self-consistent in the hybrid from the ground state's magnetic order, with atoms held and without spin–orbit coupling. The less a crystal screens, the more exact exchange it needs. In our tests against 125 nonmagnetic solids' measured gaps, HSE06 was mostly nearer where PBE0 gave under 5 eV, which averaged 0.5 too wide. PBE0 was nearer above. Beyond 6.5 eV both fell short. The DFT code gives the levels and the moments, and our own scripts find the band edges among them."}, "notes": ["The DFT code calculated the crystal as relaxed in r²SCAN, with no atom moved, in B3LYP, which has 20% exact exchange at every range, with parameters fitted to molecules."], "structure": {"cell": {"a": 5.672, "c": 11.203}, "sites": [["Zn", "4a", 0, 0, 0], ["Ge", "4b", 0, 0, 0.5], ["As", "8d", 0.2509, 0.25, 0.125]], "relaxed_in": "r²SCAN", "starting_structure": "a measured one from the Crystallography Open Database"}, "values": {"band_gap_by_B3LYP_in_eV": 1.16}, "notes_on_the_results": {"notes": ["Band gap (B3LYP): 1.16 eV, direct, at Γ. r²SCAN's own gap is 0.60 eV, and direct."]}, "run_times": {"this_calculation": ["B3LYP single point (8 atoms, 75 k-points): 72 s on 16 vCPUs (Intel Xeon).", "B3LYP single point with band energies (8 atoms, 75 k-points, bands at 2 k-points): 38 s on 16 vCPUs (Intel Xeon).", "Together these used 29 vCPU-minutes."]}}